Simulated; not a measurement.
{"formula": "Nb2CrSi6", "space_group": "C222", "property": "relaxed structure and formation energy", "method": {"name": "r²SCAN", "program": "dft", "known_error": "On magnetic metals in our tests, it missed measured formation enthalpies by 0.08 eV per atom and volumes by 2% on average. Its competing phases and elements may have used any of our builds. Put on one zero, their energies agreed within 0.13 meV per atom in nine of ten, but about one magnetic run in fifty ended in another state."}, "notes": ["A learned potential took the relaxation's first steps, and DFT finished it. No distortion of lower symmetry was looked for, except any that an order of spins or orbitals brings, so the crystal may be unstable against one.", "The hull is built from a list of measured and predicted phases of these elements, in the same method. Most of those were relaxed by a learned potential and then loosely by DFT, which in a few left the potential's cell as it was.", "In our tests the cohesive energies of 22 transition metals missed by 0.4 eV per atom on average, and a compound carries its elements' errors in proportion.", "The states at the Fermi level are averaged over about 0.1 eV.", "A label such as Si1 counts that element's sites, in the structure's order.", "The formation energy is relative to bcc Nb, antiferromagnetic bcc Cr and diamond Si.", "Our list of phases has no other structure of this formula, so none was compared.", "r²SCAN puts the magnetic metals Cr, Fe and Co too low in energy beside many of their compounds, so one that has been made can seem unstable, most of all where that element is among its competing phases. In our tests, the formation energies of CoSb, Co₂P, Zr₂Co, HfCo₂, FeGe, FeSi and Cr₃Si lay about 0.1 to 0.2 eV per atom above measured ones, but those of Pt's alloys with Cr or Fe (CrPt₃, FePt, FePt₃ and Fe₃Pt) lay about as far below.", "r²SCAN can give a metal moments that are too large, or that the real one lacks, and can choose the wrong order."], "values": {"formation_energy_eV_per_atom": -0.381, "energy_above_hull_meV_per_atom": 65, "cohesive_energy_eV_per_atom": 5.31, "band_gap_eV": 0.0, "states_at_fermi_level_per_eV_per_atom": 0.15, "unenhanced_sommerfeld_coefficient_mJ_per_K2_per_mol_of_atoms": 0.35, "density_g_per_cm3": 5.44, "volume_Å3_per_atom": 13.78, "magnetic_order": "antiferromagnetic", "kind_of_order_is_decided_in_this_method": true, "net_moment_μB_per_formula_unit": 0.0, "dimensions_of_bonding": 3, "is_polar": false, "nearest_neighbours_Å": {"Si–Si": 2.5, "Cr–Si": 2.52, "Nb–Si": 2.57}, "neighbours": {"Nb": "10 Si at 2.57 to 2.74 Å, 2 Nb at 3.19 Å and 2 Cr at 3.20 Å", "Cr": "10 Si (4 at 2.52, 4 at 2.65 and 2 at 2.83 Å) and 4 Nb at 3.20 Å", "Si1": "5 Si (2 at 2.50, 1 at 2.57 and 2 at 2.79 Å), 2 Nb at 2.57 Å and 3 Cr (2 at 2.65 and 1 at 2.83 Å)", "Si2": "5 Si at 2.50 to 2.83 Å, 1 Cr at 2.52 Å and 4 Nb (1 at 2.62, 2 at 2.70 and 1 at 2.74 Å)"}, "lowest_mixture_of_other_formulas": [{"formula": "NbSi2", "space_group": "P6_422", "share_of_atoms": 0.667, "formation_energy_eV_per_atom": -0.535, "structure_is_from": "the Materials Project"}, {"formula": "CrSi2", "space_group": "I4/mmm", "share_of_atoms": 0.333, "formation_energy_eV_per_atom": -0.267, "structure_is_from": "the Materials Project"}], "energy_above_that_mixture_meV_per_atom": 65}, "structure": {"cell": {"a": 4.646, "b": 8.229, "c": 6.49}, "sites": [["Nb", "4k", 0.25, 0.25, 0.668], ["Cr", "2a", 0, 0, 0], ["Si", "4g", 0, 0.344, 0], ["Si", "8l", 0.2453, 0.4222, 0.3276]], "relaxed_in": "r²SCAN", "before_relaxation": {"source": "a calculated one from the Alexandria database", "space_group": "C222", "cell": {"a": 4.67, "b": 8.247, "c": 6.507}, "sites": [["Nb", "4k", 0.25, 0.25, 0.6656], ["Cr", "2a", 0, 0, 0], ["Si", "4g", 0, 0.3408, 0], ["Si", "8l", 0.246, 0.4226, 0.3253]]}}, "notes_on_the_results": {"notes": ["The CrSi₂ in the mixture lies 21 meV per atom below a measured form, which is in space group P6_422 (COD 1532201).", "It has no gap, as the valence and conduction bands overlap, by at least 0.63 eV."]}, "run_times": {"relaxation_and_ground_state": ["The learned potential PET-OMat, first guess at the structure, which DFT may not use (9 atoms): 11 s on 4 vCPUs (AMD EPYC).", "r²SCAN single point, 7 runs (9 atoms): from 8 s (288 k-points, light settings) to 23 s (320 k-points, spin-polarised, light settings) on 4 vCPUs (AMD EPYC), summing to 2.0 min.", "r²SCAN single point, 10 runs (spin-polarised): from 9 s (9 atoms, 756 k-points) to 41 s (18 atoms, 384 k-points) on 16 vCPUs, summing to 2.6 min.", "r²SCAN relaxation, 2 runs (spin-polarised, 6 steps): 21 s (9 atoms, 320 k-points) and 40 s (18 atoms, 192 k-points) on 16 vCPUs (Intel Xeon).", "r²SCAN single point with band energies, 3 runs (18 atoms, 384 k-points, spin-polarised): from 30 s (bands at 11 k-points) to 52 s (bands at 17 k-points) on 16 vCPUs, summing to 2.1 min.", "Together these used 1.7 vCPU-hours."]}}